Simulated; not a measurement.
{"film": "hydrogenated amorphous silicon carbide (SiC:H) with 42% H", "gas": "HF", "method": "Plane-wave PAW DFT in VASP 6.6.1, at Γ, in fixed periodic cells with one neutral molecule or atom of the gas. The learned potential PET-MAD-S 1.6, with D3, proposed the sites and paths, and chose the optimiser's steps. Any structure here was then relaxed on r²SCAN+rVV10's own forces, with a cutoff of 400 eV and VASP's standard PAW datasets for most non-metals. Those settings also gave the vibrations, and leave multiple bonds such as N₂'s about 1% too long. Energies are single points at those structures, with more accurate datasets and a cutoff of 600 eV, in r²SCAN+rVV10, rev-vdW-DF2, PBE0-D3(BJ) and r²SCAN. The last lacks long-range dispersion, and any of them may prefer another site or path than the first's. Spin is assumed to be absent. Energies have no zero-point or thermal term, unless they say so.", "cells": "The film is modelled by 5 periodic cells, with no surface, which were chosen from 12 for a low energy and a wide gap. Each was built from chosen groups, with no dangling bond, by Wooten, Winer and Weaire's bond switching on our own rough springs, at a chosen 1.95 g/cm³, so its chemistry is assumed, and a deposited film has more defects. The learned potential PET-MAD-S 1.6 then relaxed each, with or without a brief anneal, and kept whichever of 70 or more local disturbances lowered it, and r²SCAN+rVV10 relaxed it to zero stress. This case tried 5 of them, with their atoms relaxed again in VASP.", "check_against_measurements": "This case has no verdict of its own. r²SCAN+rVV10's medians, with zero-point energy, were compared with measurements by marks that were set beforehand. For He, Ne, H₂, O₂, Ar and N₂ in plain, melt-quenched amorphous SiO₂ they're 0.07 eV from silica glass's heats of solution on average, and five bind too strongly. That passes the mark of 0.1 eV, but is 64% of their mean size, so it shows little more than that they're small. SiO₂ of ordinary density that was built by bond switching does the same.", "known_errors": "These are in r²SCAN+rVV10, with percentages of the values' mean size. A case's cells scatter by 0.12 eV (33%) on average, as a standard deviation, so a median of five is itself rough. In cells of 22 films, nearly all of light elements, eight k-points, relaxing at the final settings, or single points in a second code (our DFT code) each moved the value by at most 0.006 eV (under 2%) on average, as did eight copies of the cell with one molecule, in the learned potential. A harder search from another seed found a site more than 0.05 eV lower in 1 of 30 cells, by 0.38 eV (57% of that one).", "film_alone": {"atoms_in_a_cell": {"Si": 40, "C": 44, "H": 60}, "density_g_per_cm3": 1.96, "median_gap_at_Γ_eV": {"r²SCAN+rVV10": 3.07, "rev-vdW-DF2": 2.79, "PBE0-D3(BJ)": 4.47, "r²SCAN": 3.1}}, "definitions": "A cell's energy of solution is that of moving one molecule or atom from the vacuum to the lowest site found in that cell, and is negative where it binds. The gas has to stay whole, with no new covalent bond, though it may bind to a metal's ion, and H₂O, NH₃, HF and H₂ to any cation. The potential relaxed it from dozens of starts in each cell, and r²SCAN+rVV10 from the lowest few of those. A real film also has rare sites that cells so small lack, which could hold the first of a gas more tightly. The gas's vibrations are harmonic, with the film held. One whose force constant is negative or under 0.05 eV/Å² is listed as soft, and is raised to that wherever it's used. The film's strain energy is that of its atoms as they stand, with the gas taken away, minus the relaxed film's. Two of the film's atoms count as bonded up to 0.33 Å beyond their covalent radii's sum, but not a metal to a metal, Si or Ge, nor two cations that only share an edge. A bond is listed as broken or made only if their distance also changes by more than 0.5 Å.", "cells_with_a_value": 5, "free_gas_in_r²SCAN+rVV10": {"bonds_Å": [0.929], "wavenumbers_per_cm": [4100]}, "median_energy_of_solution_eV": {"r²SCAN+rVV10": -0.45, "rev-vdW-DF2": -0.4, "PBE0-D3(BJ)": -0.37, "r²SCAN": -0.31}, "methods_with_dispersion_agree": {"on_the_sign": true, "spread_eV": 0.08, "as_a_percent_of_r²SCAN+rVV10's": 18}, "r²SCAN+rVV10's_median_with_the_gas's_zero-point_energy_eV": -0.4, "by_cell": {"cell 1": {"energy_above_the_free_gas_eV": {"r²SCAN+rVV10": -0.53, "rev-vdW-DF2": -0.46, "PBE0-D3(BJ)": -0.42, "r²SCAN": -0.36}, "r²SCAN+rVV10": {"zero-point_energy_above_the_free_gas's_eV": 0.06, "gas's_wavenumbers_per_cm": [80, 120, 210, 720, 770, 3130], "gas's_bonds_Å": [0.97], "nearest_contacts_Å": "H···C 1.79, F···H 2.40, H···Si 2.48, F···H 2.55, H···Si 2.61, F···H 2.62", "gas's_Bader_charge": -0.09, "from_its_centre_to_the_untouched_film's_nearest_atom_Å": 2.38, "film's_largest_move_Å": "H 0.07", "film's_strain_energy_eV": 0.05, "film's_bonds_changed": "none", "gas's_atoms_from_its_centre_Å": "F 0.04 0.00 -0.03; H -0.76 -0.08 0.52", "film's_atoms_within_4_Å_of_that_centre": "H 0.81 0.91 -2.11; H 0.56 -2.32 0.88; H -1.47 1.02 -1.90; C -2.05 -0.28 1.75; H 0.58 2.65 0.09; H -0.96 2.52 -0.67; H 0.53 1.68 2.16; H 0.05 -2.07 -2.01; C -0.38 -2.78 1.24; Si -0.86 -1.48 2.56; C 0.00 3.05 -0.75; H 2.33 1.40 1.58; Si -1.88 1.50 2.27; C -2.62 -1.91 -0.98; Si -3.23 -0.99 0.50; H 3.05 -1.45 0.60; H 2.97 -0.26 -1.71; Si 0.83 2.37 -2.37; Si -1.27 -3.23 -0.41; C -1.85 0.70 -2.88; C -0.20 1.88 2.95; H -2.34 2.35 1.14; H 1.50 -1.20 -2.96; C 0.69 -0.84 3.38; C -0.22 -3.13 -1.92; H 3.53 1.05 -0.67; Si 2.52 -0.67 2.87; H 2.33 -3.09 -0.18; Si -2.66 -0.98 -2.70; C 3.02 1.05 2.35"}}, "cell 2": {"energy_above_the_free_gas_eV": {"r²SCAN+rVV10": -0.37, "rev-vdW-DF2": -0.27, "PBE0-D3(BJ)": -0.24, "r²SCAN": -0.21}, "r²SCAN+rVV10": {"zero-point_energy_above_the_free_gas's_eV": 0.06, "gas's_wavenumbers_per_cm": [90, 140, 200, 540, 610, 3450], "gas's_bonds_Å": [0.955], "nearest_contacts_Å": "H···H 1.45, F···H 2.20, H···Si 2.38, H···H 2.47, H···H 2.50, F···H 2.57", "gas's_Bader_charge": -0.07, "from_its_centre_to_the_untouched_film's_nearest_atom_Å": 2.22, "film's_largest_move_Å": "H 0.15", "film's_strain_energy_eV": 0.05, "film's_bonds_changed": "none", "gas's_atoms_from_its_centre_Å": "F -0.04 0.02 0.01; H 0.77 -0.46 -0.17", "film's_atoms_within_4_Å_of_that_centre": "H -2.06 -0.84 0.05; H 2.11 -0.91 -0.49; H -0.98 2.41 0.18; H -0.52 1.45 -2.11; H -1.08 -2.08 -1.19; H 1.09 -0.16 2.43; H 0.00 1.04 2.57; H 0.22 -1.61 -2.29; H -2.08 1.32 -1.38; H 1.50 2.15 -1.26; Si 0.27 2.89 0.83; C -0.85 -1.85 -2.23; C 1.84 -0.94 2.31; C -1.57 1.26 -2.35; Si 2.91 -0.80 0.80; H 1.16 -2.93 -0.14; H 1.30 -1.89 2.22; H 1.38 0.37 -2.92; C 0.49 2.01 2.53; C -3.09 -1.21 0.16; C 1.65 2.92 -0.51; Si -1.76 -0.45 -3.10; H -1.44 -2.21 2.81; C 3.84 0.85 0.55"}}, "cell 3": {"energy_above_the_free_gas_eV": {"r²SCAN+rVV10": -0.45, "rev-vdW-DF2": -0.38, "PBE0-D3(BJ)": -0.36, "r²SCAN": -0.31}, "r²SCAN+rVV10": {"zero-point_energy_above_the_free_gas's_eV": 0.06, "gas's_wavenumbers_per_cm": [70, 90, 170, 570, 620, 3470], "gas's_bonds_Å": [0.955], "nearest_contacts_Å": "H···H 1.45, F···H 2.21, H···H 2.22, H···H 2.54, F···H 2.61, H···Si 2.61", "gas's_Bader_charge": -0.07, "from_its_centre_to_the_untouched_film's_nearest_atom_Å": 2.23, "film's_largest_move_Å": "H 0.09", "film's_strain_energy_eV": 0.03, "film's_bonds_changed": "none", "gas's_atoms_from_its_centre_Å": "F 0.00 0.02 0.04; H 0.02 -0.42 -0.80", "film's_atoms_within_4_Å_of_that_centre": "H 0.27 2.18 0.40; H 0.04 -1.08 -2.10; H 0.51 -2.39 0.12; H 2.37 1.11 0.20; H 0.10 2.33 -1.52; H -2.42 -0.32 -1.49; H -2.34 -1.70 -0.40; H -2.06 2.20 -0.28; H -1.64 -2.25 1.23; H 1.63 1.66 -2.10; C 1.11 -3.00 -0.57; C 0.10 3.18 0.81; C -2.83 -1.32 -1.30; Si 0.57 -2.49 -2.30; C 1.01 2.56 -2.08; H 2.15 -2.70 -0.42; H -0.22 2.96 1.84; C 3.32 1.08 0.75; H -1.69 1.01 -2.99; H 2.08 -2.50 1.60; H 1.97 0.22 3.06; H 0.22 -1.54 3.37; H 3.84 0.17 0.45; Si -1.66 3.59 0.11"}}, "cell 4": {"energy_above_the_free_gas_eV": {"r²SCAN+rVV10": -0.43, "rev-vdW-DF2": -0.4, "PBE0-D3(BJ)": -0.37, "r²SCAN": -0.3}, "r²SCAN+rVV10": {"zero-point_energy_above_the_free_gas's_eV": 0.05, "gas's_wavenumbers_per_cm": ["soft", 50, 110, 450, 510, 3680], "gas's_bonds_Å": [0.946], "nearest_contacts_Å": "H···H 1.59, H···H 2.41, H···H 2.55, H···H 2.66, H···Si 2.70, F···H 2.82", "gas's_Bader_charge": -0.05, "from_its_centre_to_the_untouched_film's_nearest_atom_Å": 2.49, "film's_largest_move_Å": "H 0.10", "film's_strain_energy_eV": 0.02, "film's_bonds_changed": "none", "gas's_atoms_from_its_centre_Å": "F -0.03 0.03 -0.02; H 0.63 -0.49 0.42", "film's_atoms_within_4_Å_of_that_centre": "H 1.77 -1.40 1.05; H 2.54 -0.27 -1.04; H -1.00 -1.86 1.83; H -2.18 -1.79 -0.25; H -1.59 -0.82 -2.30; H 2.69 0.91 1.33; H -0.26 -3.10 -0.54; H 1.12 3.08 -0.80; H 0.13 1.02 3.24; C -0.34 -2.31 2.59; H 0.05 2.66 -2.30; Si 1.44 -2.55 1.97; H -2.15 2.78 0.47; H 1.80 0.48 -3.21; H -0.02 1.39 -3.49; H 2.69 2.14 -1.55; H -0.28 -1.59 3.41; C 3.53 -0.65 -1.31; H -0.08 -0.31 -3.85; C -2.79 -2.65 -0.52; H -2.53 1.56 -2.63; C -2.27 -1.38 -2.95"}}, "cell 5": {"energy_above_the_free_gas_eV": {"r²SCAN+rVV10": -0.46, "rev-vdW-DF2": -0.4, "PBE0-D3(BJ)": -0.38, "r²SCAN": -0.32}, "r²SCAN+rVV10": {"zero-point_energy_above_the_free_gas's_eV": 0.06, "gas's_wavenumbers_per_cm": [60, 100, 190, 630, 690, 3370], "gas's_bonds_Å": [0.959], "nearest_contacts_Å": "H···C 1.87, H···H 1.93, H···H 1.94, F···H 2.47, H···Si 2.48, F···H 2.65", "gas's_Bader_charge": -0.08, "from_its_centre_to_the_untouched_film's_nearest_atom_Å": 2.5, "film's_largest_move_Å": "H 0.13", "film's_strain_energy_eV": 0.06, "film's_bonds_changed": "none", "gas's_atoms_from_its_centre_Å": "F 0.04 -0.02 0.00; H -0.82 0.39 0.03", "film's_atoms_within_4_Å_of_that_centre": "H 2.51 0.07 0.08; H -0.93 -1.88 1.63; H -1.80 2.03 0.33; H -2.46 0.54 1.07; H 2.10 0.31 1.75; C -2.50 1.19 0.20; H 0.17 -0.24 -2.98; Si -0.42 -1.55 -2.61; C -2.14 -1.26 -1.81; C 2.95 0.11 1.08; H 1.34 2.74 0.88; Si -2.74 0.51 -1.54; H -1.11 2.00 -2.56; C -1.55 -2.76 1.40; Si -2.38 -2.51 -0.35; H 1.90 -2.39 -1.67; H 3.08 0.87 -1.51; H 1.05 3.38 -0.73; C 1.00 -2.75 -2.17; H 1.60 -3.37 0.62; H -2.51 -0.33 2.85; C 1.68 3.48 0.16; C -2.20 1.90 -2.64; H -1.08 3.82 -0.27"}}}, "run_times": ["r²SCAN+rVV10 relaxation and vibrations of the free gas, in VASP (2 atoms): 341 s on 16 vCPUs (Intel Xeon).", "single points in r²SCAN+rVV10, then rev-vdW-DF2, then r²SCAN, then PBE0-D3(BJ), in VASP, 16 runs (2 to 146 atoms): 238 to 1,477 s each on 16 vCPUs (AMD EPYC, Intel Xeon).", "r²SCAN+rVV10 relaxation of the film alone, in VASP, 8 runs (144 atoms): 176 to 357 s each on 16 vCPUs (AMD EPYC, Intel Xeon).", "the search for sites and paths with the learned potential PET-MAD-S 1.6, 5 runs (146 atoms): 3,531 to 9,684 s each on 16 vCPUs (AMD EPYC, Intel Xeon).", "r²SCAN+rVV10 relaxation of the gas at a site, in VASP, 19 runs (146 atoms): 165 to 698 s each on 16 vCPUs (AMD EPYC, Intel Xeon).", "r²SCAN+rVV10 search for the saddle at a top, in VASP, 21 runs (146 atoms): 280 to 3,121 s each on 16 vCPUs (AMD EPYC, Intel Xeon).", "r²SCAN+rVV10 relaxations from both sides of the highest top, in VASP, 5 runs (146 atoms): 583 to 2,606 s each on 16 vCPUs (AMD EPYC, Intel Xeon).", "single points in r²SCAN+rVV10, in VASP, 10 runs (144 atoms): 175 to 372 s each on 16 vCPUs (AMD EPYC, Intel Xeon).", "r²SCAN+rVV10 vibrations of the gas in the held film, in VASP, 10 runs (146 atoms): 551 to 1,018 s each on 16 vCPUs (AMD EPYC, Intel Xeon)."]}